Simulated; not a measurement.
{"material": "amorphous SiO₂/largely crystalline HfO₂ with an oxide layer of 50% Be and 50% Tm", "family": "dipole layers between amorphous silica and largely crystalline hafnia", "design": {"dopant": "Be", "codopant": "Tm", "share": 50}, "added_cations_1e14_per_cm2": {"Be": 3.63, "Tm": 3.63}, "method": "Learned potentials made this structure. NEP89 quenched the two films, and PET-MAD relaxed them, and then, with every mass set to 25 u, melted the middle of the stack at 5000 K, held it at 3200 K for 4.5 ps, cooled it to 1400 K in 9 ps and then to 100 K, and relaxed it. r²SCAN in our DFT code at 500 eV (PAW, Γ point, dipole correction) then relaxed it for up to 12 steps, towards 0.12 eV/Å. Atoms tagged 0 stayed where the potentials put them, and those tagged 2 moved as one body. The undoped stacks' and crystalline oxides' values were calculated beforehand in our DFT code, with the same PAW files. A threshold shift is the vacuum step of a blank, which is the same stack with a layer of HfO₂, less this stack's. The learned potential is poor for open 4f shells, so it melted Lu in place of Tm, and only the DFT relaxation tells the two apart. There Tm is trivalent, with its 4f electrons held in the core, so their levels are left out of the gap.", "check_against_measurements": "This method missed its check: for six elements, differences between mean shifts were 0.32 V off, where 0.25 was allowed and predicting no change gives 0.44. That supports a large change's direction, and not its size. The other quantities are unchecked. No measured shift was compared for Be. No measured shift was compared for Tm.", "limits": "There is no silicon channel, gate metal or fixed charge, and the layer was put at the interface by hand. The potentials have no explicit long-range electrostatics. PET-MAD's energies favour large dipoles more than r²SCAN's do, so it probably exaggerates differences between layers. The slab's free faces can set its gap. The melt's height is fixed by an assumed volume for each oxide, which the added thickness mostly repeats.", "note": "This is one small glass. Its step scatters from glass to glass by 0.6 to 1.2 V, depending on the layer, so only the mean of many is a prediction. A state's shares are as our DFT code divides it among the atoms, and another division would give other shares.", "caution": "Some of these results are doubtful; see the notes after them.", "zero_of_the_shifts": "The blank only adds HfO₂ to HfO₂, which should shift nothing, yet its vacuum step lies 0.26 ± 0.05 V from that of the stack with no layer, for an unknown cause. So the zero of these shifts is unsure by about that much, and those from the blank were mostly more negative than the measured ones. This layer's mean shift is negative from the blank and positive from the stack with no layer, so the calculation doesn't show which way it moves a threshold.", "threshold_shift_of_all_cells_V": {"mean": -0.06, "standard_error": 0.083, "cells": 127, "mean_from_the_stack_with_no_layer": 0.203}, "r2SCAN": {"vacuum_step_hafnia_less_silica_eV": -1.272, "slab_gap_eV": 4.074, "highest_filled_state_shares": {"O": 0.95, "Si": 0.02, "Hf": 0.02, "Be": 0.0, "Tm": 0.01}, "lowest_empty_state_shares": {"O": 0.39, "Si": 0.0, "Hf": 0.61, "Be": 0.0, "Tm": 0.0}, "threshold_shift_V": -0.557, "largest_force_left_eV_per_angstrom": 0.203, "dopants": {"Be": {"effective_coordination_number": 3.22, "oxygen_bond_angstrom": 1.592, "share_of_its_oxygens_on_Si": 0.33, "share_of_its_oxygens_on_Hf": 0.67}, "Tm": {"effective_coordination_number": 4.91, "oxygen_bond_angstrom": 2.211, "share_of_its_oxygens_on_Si": 0.56, "share_of_its_oxygens_on_Hf": 0.67}}, "Si_O_Si_bridges": 39, "oxygens_on_one_Si": 18, "O_O_bonds": 0}, "structure_from_the_learned_potentials": {"cell_angstrom": [10.5, 10.5, 28.0], "elements": "O O Si O O Si O O O O Si Si O Si O O Si Si Si O Si O O O Si Si O O O O Si Si O O O O Si O O O O O Si O Si Si O Si O O O O Si O O O O O O O O Si O Si Si Si O O Si O O O O O Hf O O O O O O Hf Hf Hf Hf O Hf Hf O O O O O O O Hf O Hf O O O O O O Hf O Hf Hf O O Hf O Hf O O O O O Hf Hf Hf O O Hf O O O Hf O O O Hf Hf O O Hf O O O O Hf Hf O O O Be Be O Tm O O O O Tm O Be Be O Tm O Tm O", "tags": "100111001101111001110010100101000110100000010100001100010110011111110101211221212111122111112222212112211222112221221111111122221112212212112222111111111111111111", "positions_angstrom": [[9.695, 7.706, 12.02], [4.109, 6.675, 7.184], [1.584, 4.051, 7.707], [1.449, 7.206, 13.06], [7.66, 5.878, 10.501], [2.046, 4.864, 10.761], [2.352, 7.379, 5.43], [8.678, 5.124, 7.324], [4.08, 1.868, 10.021], [8.268, 3.683, 9.269], [1.629, 8.667, 6.151], [8.252, 4.132, 14.568], [0.615, 5.591, 11.11], [1.288, 9.131, 9.278], [3.584, 8.717, 13.306], [1.655, 8.47, 7.777], [7.398, 9.168, 8.24], [4.074, 9.828, 14.347], [6.316, 10.224, 10.677], [6.826, 5.885, 18.841], [3.836, 0.393, 6.009], [2.869, 3.189, 7.239], [5.047, 9.126, 15.535], [0.127, 3.354, 7.543], [3.113, 3.424, 12.967], [7.943, 5.652, 5.96], [7.91, 9.407, 5.14], [1.453, 7.982, 10.438], [6.96, 10.434, 7.32], [2.408, 10.304, 9.516], [5.672, 6.67, 7.603], [6.789, 10.482, 5.699], [5.194, 10.15, 5.459], [10.365, 9.778, 9.638], [5.821, 7.06, 12.677], [5.534, 3.272, 6.365], [0.728, 7.124, 11.616], [0.074, 8.82, 5.663], [6.182, 8.06, 8.299], [6.534, 6.389, 6.272], [7.602, 4.289, 5.088], [2.514, 9.981, 5.757], [3.943, 3.288, 6.009], [4.968, 9.96, 9.857], [9.007, 8.393, 5.866], [7.512, 6.7, 15.89], [3.984, 0.674, 7.614], [2.973, 6.073, 6.178], [8.116, 2.613, 6.99], [3.692, 1.853, 5.255], [0.425, 0.642, 13.752], [1.884, 4.344, 9.256], [9.042, 3.619, 7.838], [3.614, 4.779, 5.355], [7.008, 1.477, 5.054], [3.251, 5.848, 11.188], [8.846, 6.849, 5.313], [2.221, 3.486, 11.639], [0.873, 1.737, 15.942], [8.65, 8.45, 7.464], [5.913, 5.393, 8.572], [3.827, 0.46, 9.21], [6.94, 9.294, 11.817], [1.666, 1.166, 14.624], [5.256, 2.46, 10.968], [7.003, 4.733, 9.635], [9.341, 4.21, 17.397], [5.968, 3.769, 10.452], [7.038, 2.917, 5.824], [7.631, 9.884, 9.674], [1.665, 5.462, 6.929], [4.688, 2.915, 12.496], [0.451, 5.964, 22.939], [9.318, 0.958, 17.265], [5.276, 2.588, 16.951], [8.091, 7.705, 20.93], [5.371, 0.71, 21.125], [0.849, 6.274, 15.72], [8.135, 2.453, 22.885], [1.82, 9.868, 17.936], [0.446, 2.464, 22.944], [6.798, 9.346, 13.894], [2.961, 4.081, 18.856], [3.911, 6.795, 12.941], [7.919, 4.232, 18.844], [0.444, 9.466, 22.946], [6.843, 4.204, 22.512], [7.778, 7.649, 18.788], [9.118, 9.392, 19.299], [9.296, 2.446, 19.322], [7.858, 7.494, 14.482], [6.347, 7.513, 16.682], [8.091, 4.202, 20.927], [8.135, 9.45, 22.891], [5.37, 4.209, 21.122], [1.593, 7.715, 22.516], [0.12, 0.712, 21.128], [2.813, 7.9, 18.738], [2.841, 7.721, 20.93], [1.683, 2.264, 18.743], [5.274, 0.13, 13.597], [8.091, 0.701, 20.932], [5.37, 7.712, 21.124], [7.444, 10.116, 15.674], [9.379, 0.556, 15.166], [0.118, 7.714, 21.13], [4.255, 2.46, 21.411], [6.842, 7.705, 22.515], [7.398, 5.083, 15.739], [8.61, 10.162, 13.449], [1.591, 0.714, 22.52], [8.14, 5.949, 22.885], [9.506, 2.459, 21.414], [4.294, 0.948, 17.174], [5.694, 2.458, 22.939], [2.886, 9.466, 22.89], [5.614, 2.714, 15.084], [4.193, 2.516, 19.297], [0.076, 2.575, 17.624], [10.479, 5.994, 17.508], [3.082, 0.683, 18.705], [0.878, 7.671, 18.105], [4.012, 9.44, 19.328], [8.103, 0.551, 18.776], [2.842, 4.212, 20.926], [2.892, 5.964, 22.88], [2.889, 2.467, 22.888], [9.508, 5.958, 21.413], [8.756, 2.653, 14.983], [9.334, 6.047, 19.298], [8.752, 7.081, 16.93], [9.504, 9.461, 21.417], [6.84, 0.704, 22.517], [6.912, 2.555, 18.194], [5.698, 5.958, 22.936], [4.258, 5.961, 21.408], [1.39, 4.56, 17.67], [0.12, 4.209, 21.128], [4.004, 4.127, 17.094], [3.553, 5.981, 19.302], [1.596, 4.212, 22.514], [4.254, 9.462, 21.415], [5.693, 9.457, 22.943], [2.841, 0.718, 20.933], [10.417, 9.255, 15.829], [4.749, 7.599, 16.052], [5.857, 3.187, 13.708], [2.544, 2.35, 13.985], [9.174, 9.661, 11.372], [7.092, 4.054, 13.352], [6.842, 9.528, 18.182], [3.231, 4.815, 13.746], [9.236, 5.286, 13.956], [7.658, 6.093, 12.516], [6.365, 1.277, 11.14], [0.719, 9.081, 17.18], [6.414, 9.356, 16.635], [2.778, 0.045, 14.975], [10.296, 7.498, 14.426], [4.431, 6.604, 14.901], [2.909, 5.536, 15.828], [3.524, 7.362, 17.017]]}, "structure_after_r2SCAN": {"cell_angstrom": [10.5, 10.5, 28.0], "elements": "O O Si O O Si O O O O Si Si O Si O O Si Si Si O Si O O O Si Si O O O O Si Si O O O O Si O O O O O Si O Si Si O Si O O O O Si O O O O O O O O Si O Si Si Si O O Si O O O O O Hf O O O O O O Hf Hf Hf Hf O Hf Hf O O O O O O O Hf O Hf O O O O O O Hf O Hf Hf O O Hf O Hf O O O O O Hf Hf Hf O O Hf O O O Hf O O O Hf Hf O O Hf O O O O Hf Hf O O O Be Be O Tm O O O O Tm O Be Be O Tm O Tm O", "tags": "100111001101111001110010100101000110100000010100001100010110011111110101211221212111122111112222212112211222112221221111111122221112212212112222111111111111111111", "positions_angstrom": [[9.824, 7.567, 12.016], [4.109, 6.675, 7.184], [1.584, 4.051, 7.707], [1.525, 6.965, 13.068], [7.569, 5.8, 10.614], [2.058, 4.701, 10.769], [2.352, 7.379, 5.43], [8.678, 5.124, 7.324], [4.084, 1.83, 9.983], [8.23, 3.681, 9.26], [1.629, 8.667, 6.151], [8.095, 3.606, 14.559], [0.653, 5.463, 11.095], [1.345, 9.033, 9.323], [3.556, 8.51, 13.31], [1.655, 8.47, 7.777], [7.398, 9.168, 8.24], [4.023, 9.566, 14.429], [6.348, 10.192, 10.676], [6.653, 5.422, 18.855], [3.836, 0.393, 6.009], [2.869, 3.189, 7.239], [4.86, 8.752, 15.635], [0.127, 3.354, 7.543], [2.924, 3.124, 12.938], [7.943, 5.652, 5.96], [7.91, 9.407, 5.14], [1.584, 7.842, 10.439], [6.96, 10.434, 7.32], [2.448, 10.224, 9.547], [5.672, 6.67, 7.603], [6.789, 10.482, 5.699], [5.194, 10.15, 5.459], [10.419, 9.624, 9.745], [5.828, 6.989, 12.918], [5.534, 3.272, 6.365], [0.814, 6.987, 11.601], [0.074, 8.82, 5.663], [6.182, 8.06, 8.299], [6.534, 6.389, 6.272], [7.602, 4.289, 5.088], [2.514, 9.981, 5.757], [3.943, 3.288, 6.009], [5.007, 9.936, 9.839], [9.007, 8.393, 5.866], [7.41, 6.238, 15.912], [3.984, 0.674, 7.614], [2.973, 6.073, 6.178], [8.116, 2.613, 6.99], [3.692, 1.853, 5.255], [0.264, 0.158, 13.729], [1.924, 4.307, 9.237], [9.042, 3.619, 7.838], [3.614, 4.779, 5.355], [7.008, 1.477, 5.054], [3.306, 5.605, 11.252], [8.846, 6.849, 5.313], [2.122, 3.273, 11.561], [0.689, 1.339, 15.908], [8.65, 8.45, 7.464], [5.913, 5.393, 8.572], [3.843, 0.412, 9.202], [6.926, 9.257, 11.829], [1.482, 0.799, 14.572], [5.218, 2.392, 10.988], [6.954, 4.7, 9.657], [9.186, 3.741, 17.416], [5.922, 3.735, 10.517], [7.038, 2.917, 5.824], [7.665, 9.862, 9.682], [1.665, 5.462, 6.929], [4.529, 2.65, 12.511], [0.235, 5.496, 22.981], [9.144, 0.491, 17.308], [5.068, 2.159, 17.044], [7.876, 7.237, 20.972], [5.155, 0.242, 21.167], [0.629, 5.93, 15.704], [7.92, 1.985, 22.926], [1.632, 9.417, 18.018], [0.23, 1.996, 22.986], [6.674, 8.81, 13.837], [2.757, 3.631, 18.881], [3.802, 6.583, 13.017], [7.772, 3.782, 18.879], [0.228, 8.998, 22.987], [6.628, 3.736, 22.554], [7.587, 7.19, 18.831], [8.928, 8.93, 19.34], [9.117, 1.981, 19.357], [7.893, 6.977, 14.524], [6.189, 7.041, 16.615], [7.876, 3.734, 20.968], [7.92, 8.982, 22.932], [5.155, 3.742, 21.164], [1.378, 7.247, 22.558], [-0.095, 0.244, 21.17], [2.649, 7.429, 18.79], [2.625, 7.253, 20.971], [1.5, 1.816, 18.752], [5.289, -0.186, 13.742], [7.875, 0.233, 20.974], [5.155, 7.245, 21.166], [7.312, 9.61, 15.684], [9.199, 0.049, 15.234], [-0.097, 7.246, 21.171], [4.04, 1.992, 21.453], [6.626, 7.237, 22.557], [7.314, 4.622, 15.737], [8.632, 9.397, 13.613], [1.376, 0.246, 22.561], [7.925, 5.481, 22.927], [9.291, 1.991, 21.455], [4.116, 0.5, 17.229], [5.479, 1.99, 22.981], [2.671, 8.998, 22.931], [5.335, 2.335, 15.174], [4.0, 2.07, 19.332], [-0.104, 2.106, 17.635], [10.302, 5.549, 17.493], [2.905, 0.221, 18.751], [0.715, 7.194, 18.163], [3.836, 8.976, 19.372], [7.916, 0.085, 18.811], [2.626, 3.744, 20.968], [2.676, 5.497, 22.922], [2.673, 2.0, 22.93], [9.293, 5.49, 21.455], [8.539, 2.111, 14.983], [9.163, 5.56, 19.331], [8.572, 6.635, 17.02], [9.289, 8.993, 21.458], [6.624, 0.237, 22.558], [6.74, 2.11, 18.23], [5.482, 5.49, 22.978], [4.043, 5.493, 21.449], [1.232, 4.134, 17.648], [-0.095, 3.741, 21.17], [3.812, 3.713, 17.151], [3.366, 5.518, 19.361], [1.38, 3.744, 22.556], [4.038, 8.994, 21.456], [5.478, 8.99, 22.984], [2.626, 0.251, 20.974], [10.314, 8.847, 15.938], [4.589, 7.203, 16.099], [5.621, 2.748, 13.788], [2.244, 2.013, 13.839], [9.221, 9.516, 11.486], [6.856, 3.583, 13.41], [6.67, 9.064, 18.19], [3.051, 4.48, 13.764], [9.095, 4.662, 13.85], [7.49, 5.618, 12.648], [6.36, 1.238, 11.164], [0.556, 8.603, 17.293], [6.258, 8.911, 16.626], [2.693, -0.2, 14.968], [10.225, 7.328, 14.379], [4.22, 6.258, 14.922], [2.704, 5.118, 15.847], [3.374, 6.905, 17.075]]}, "notes_on_the_results": {"known_limit": "Where our DFT code holds a lanthanide's 4f shell in the core, it uses pslibrary's PAW files with an added f projector. That projector was set by agreement with VASP, so a repeat in VASP isn't wholly independent. "}, "run_times": ["melt and quench of 2 cells with the learned potential PET-MAD, 64 runs (162 atoms): 2,083 to 5,245 s each on 4 vCPUs (AMD EPYC, Intel Xeon).", "r²SCAN relaxation in our DFT code, 128 runs (162 atoms): 116 to 1,040 s each on 16 vCPUs (AMD EPYC, Intel Xeon).", "HSE06 single point in our DFT code, 4 runs (162 atoms): 441 to 1,067 s each on 16 vCPUs (AMD EPYC, Intel Xeon)."]}